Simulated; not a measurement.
{"formula": "Na7Co2O6", "space_group": "C2/c", "property": "an insulator's band gap by Slater's half-occupation idea, a semilocal stand-in for GW", "method": {"name": "the DFT-1/2 method, starting from the crystal as relaxed in r²SCAN", "program": "VASP 6.6.1; Quantum ESPRESSO 7.5 for the free atoms' tabulated potentials", "run_in": "PBEsol-1/2", "in_general": "Ferreira, Marques and Teles's method (2008) adds to PBEsol the change in an atom's potential on losing half an electron, cut off to give the widest gap. It is self-consistent, without spin–orbit coupling. Against Tran and Blaha's measured gaps (2017), ours average 0.3 eV too wide for 32 semiconductors (at worst 1.0), and too narrow for five wide-gap oxides (0.5), seven wide-gap halides (1.0), and copper(I) oxide and halides (0.9). Quantum ESPRESSO's atomic code gives that change in the potential, and VASP the levels. Our own scripts trim the change, add it to the PAW data, choose the shells and radii, and find the band edges.", "caveats": ["The method is poor for magnets. In our tests the gaps of Fe₂O₃, MnO and NiO lay 0.6, 1.6 and 3.3 eV under the measured ones, Cr₂O₃'s wasn't widened, and CoO's and EuO's stayed closed. Both spins have the same correction here, but Doumont, Tran and Blaha (2019) did little better on the first five with one that depends on the spin. It can also err the other way: ferromagnetic GdN got a least direct gap of 1.9 eV, for a measured optical gap of 0.9 (Trodahl et al., 2007).", "The ground state's runs didn't search the filling of the open d or f shell, so a state of lower energy, perhaps with a gap, may have been missed.", "Its base functional and its rule for d shells were kept here partly because the alternatives overshot measured gaps further, and this crystal may have been among those compared."]}, "notes": ["The method is poor for magnets. In our tests the gaps of Fe₂O₃, MnO and NiO lay 0.6, 1.6 and 3.3 eV under the measured ones, Cr₂O₃'s wasn't widened, and CoO's and EuO's stayed closed. Both spins have the same correction here, but Doumont, Tran and Blaha (2019) did little better on the first five with one that depends on the spin. It can also err the other way: ferromagnetic GdN got a least direct gap of 1.9 eV, for a measured optical gap of 0.9 (Trodahl et al., 2007)."], "caution": "Some of these results are doubtful; see the notes after them.", "structure": {"cell": {"a": 14.561, "b": 5.709, "c": 10.491, "beta": 105.27}, "sites": [["Na", "4e", 0, 0.0727, 0.25], ["Na", "8f", 0.0598, 0.362, 0.6508], ["Na", "8f", 0.1678, 0.4071, 0.4053], ["Na", "8f", 0.2251, 0.0343, 0.8069], ["Co", "8f", 0.1249, 0.1143, 0.0388], ["O", "8f", 0.0955, 0.2301, 0.8749], ["O", "8f", 0.1209, 0.2712, 0.1883], ["O", "8f", 0.1751, 0.1739, 0.5838]], "relaxed_in": "r²SCAN", "starting_structure": "a measured one from the Crystallography Open Database"}, "values": {"band_gap_in_PBEsol-1/2_in_eV": 0, "excess_of_the_least_direct_gap_over_the_band_gap_in_PBEsol-1/2_in_eV": null}, "notes_on_the_results": {"notes": ["Band gap in PBEsol-1/2, by VASP, on the structure and in the magnetic order that r²SCAN gave: none, as correcting Co 3d doesn't open one. It began from free atoms with the ground state's moments, so a shell that has a choice of orbitals may have filled others than the ground state's.", "In plain PBEsol, the valence top's projection on the atoms' orbitals is 80% Co d and 18% O p.", "The radius was scanned on a coarser k-mesh, where plain PBEsol gives no gap. With Co 3d's potential cut off at any of 8 radii from 0.46 to 3.01 Å, there is no gap.", "Band gap in r²SCAN itself, by our DFT code in the ground state: none, so it is a metal.", "Moments within atomic spheres in PBEsol-1/2: Co 2.34 μB (r²SCAN has 2.48), O 0.26 μB (r²SCAN has 0.25)."], "on_the_method": {"caveats": ["Band gap in PBEsol-1/2, by VASP, on the structure and in the magnetic order that r²SCAN gave: none, as correcting Co 3d doesn't open one. It began from free atoms with the ground state's moments, so a shell that has a choice of orbitals may have filled others than the ground state's."]}}, "run_times": {"this_calculation": ["VASP, PBEsol-1/2 ground state and band-edge search, with the coarser runs that choose the correction (30 atoms, 60 k-points, spin-polarised): 66 min on 16 vCPUs (Intel Xeon)."]}}